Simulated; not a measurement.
{"formula": "CdSnP2", "space_group": "I-42d", "property": "the electronic and static permittivities, Born charges and optical vibrations at Γ", "method": {"name": "the dielectric response, starting from the crystal as relaxed in B3LYP", "program": "our DFT code", "as_run": ["Our DFT code calculated the response to a field and the vibrations at Γ by perturbation theory in B3LYP, for the relaxed crystal. The force constants come from a coarser k-mesh than usual, and are corrected by the change that r²SCAN shows between the two."], "in_general": "Perturbation theory gives the electronic permittivity and, except in most magnets, the Born charges. Where it can't take the ground state's functional, another stands in. Harmonic vibrations give the ions' part. Against measurements, r²SCAN's electronic permittivity was typically 5% off (HSE06's 2%), at worst 31% high or 66% low, and the top frequency 3%. Across 120 crystals, r²SCAN's static permittivity was typically 4% off below 20, and 21% above. Our DFT code gives the electrons' response and force constants. A repeat uses VASP. Our own scripts take slopes where runs give only forces or Berry phases, impose symmetry and sum rules, find the modes, and apply Gonze and Lee's formulas."}, "notes": ["Our DFT code calculated the response to a field and the vibrations at Γ by perturbation theory in B3LYP, for the relaxed crystal. The force constants come from a coarser k-mesh than usual, and are corrected by the change that r²SCAN shows between the two."], "caution": "Some of these results are doubtful; see the notes after them.", "structure": {"cell": {"a": 6.022, "c": 11.783}, "sites": [["Cd", "4a", 0, 0, 0], ["Sn", "4b", 0, 0, 0.5], ["P", "8d", 0.2594, 0.25, 0.125]], "relaxed_in": "B3LYP", "starting_structure": "a calculated one from the Materials Project"}, "values": {"electronic_permittivity": null, "static_permittivity": null, "refractive_index": null, "birefringence": null, "lowest_optical_vibration_at_Γ_in_cm⁻¹": null, "highest_vibration_at_Γ_without_the_longitudinal_shift_in_cm⁻¹": null, "highest_vibration_at_Γ_with_the_longitudinal_shift_in_cm⁻¹": null}, "notes_on_the_results": {"notes": ["This tool's values are printed only as calculated, and are too unsure to count as results. The response to a field didn't converge with the k-points of our usual mesh, nor with those of a finer one.", "Electronic permittivity ε∞, with the ions held: 10.03 in the plane of a and b and 10.33 along c, with a mean of 10.13. Well below the gap and above the vibrations, the mean gives a refractive index of 3.183, and the birefringence is 0.047, with the higher index for a field along c.", "Born charges in e, as means over directions: Cd +2.25, Sn +2.62, P −2.44.", "Static permittivity, with the ions free and the cell held: 13.2 in the plane of a and b and 13.2 along c, with a mean of 13.2. Of the 3.06 that the ions add to the mean, 0.94 comes from the vibration at 295 cm⁻¹ (kinetic energy 79% P and 18% Sn), 0.83 from that at 265 cm⁻¹ (83% P and 10% Cd) and 0.64 from that at 264 cm⁻¹ (88% P and 11% Cd). The lowest vibration that adds 0.1 or more is at 141 cm⁻¹ (54% Sn and 42% Cd), and adds 0.22. The polar vibrations' mean frequency, weighted by what each adds and taken over inverse squares, is 253 cm⁻¹. That leaves out those under 141 cm⁻¹, which together add only 0.10.", "Optical vibrations at Γ, without the longitudinal shift, in cm⁻¹: 65* (×2), 76*, 78, 97* (×2), 141* (×2), 170, 264* (×2), 265*, 274, 284, 295* (×2), 313, 320* (×2), 323, 334*. Those marked * are infrared-active. The lowest one's kinetic energy is 76% Cd, 13% Sn and 11% P, and the highest one's 89% P and 11% Sn. With the field that a long polar wave brings, the highest frequency in any direction is 343 cm⁻¹."], "on_the_method": {"caveats": ["This tool's values are printed only as calculated, and are too unsure to count as results."]}}, "run_times": {"this_calculation": ["Our DFT code, B3LYP DFPT Γ-point phonons with their ground state (8 atoms, 32 k-points): 8.4 min on 16 vCPUs (AMD EPYC).", "Our DFT code, r²SCAN DFPT Γ-point phonons with their ground state (8 atoms, 32 k-points): 1.8 min on 4 vCPUs (AMD EPYC).", "Our DFT code, r²SCAN DFPT Γ-point phonons with their ground state (8 atoms, 200 k-points): 2.1 min on 16 vCPUs (AMD EPYC).", "Our DFT code, B3LYP single point (8 atoms, 36 k-points): 28 s on 16 vCPUs (AMD EPYC).", "Our DFT code, B3LYP DFPT permittivity and Born charges with their ground state (8 atoms, 36 k-points): 5.4 min on 16 vCPUs (AMD EPYC).", "Our DFT code, B3LYP DFPT permittivity and Born charges with their ground state (8 atoms, 147 k-points): 21 min on 32 vCPUs (Intel Xeon).", "Together these used 16 vCPU-hours."]}}